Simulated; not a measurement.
{"formula": "La2MnSnSe5", "space_group": "Cmc2_1", "property": "band gap and magnetic moments under pressure", "method": {"name": "r²SCAN+rVV10, from cells of slightly less and more volume with the shape and atoms relaxed, at 0 K", "program": "dft", "known_error": "In our tests of r²SCAN on nine mostly stiff crystals without moments, the gap's dE/d ln V was on average 1.0 eV from the measured one and its dE/dP 7 meV per GPa, though a soft crystal's error per GPa can be many times that, and those tests say nothing of a magnet's slopes."}, "notes": ["The slopes leave out spin–orbit coupling, which can change them.", "The remaining notes are on the crystal's structure and ground state.", "Without a U, the gap in r²SCAN+rVV10 of a compound with moments on an open d shell can be several times too narrow.", "r²SCAN+rVV10 can choose the wrong magnetic order, or give one to a crystal that really has none."], "values": {"gap_slope_with_pressure_meV_per_GPa": -66.8, "gap_slope_with_log_volume_eV": 3.86, "least_direct_gap_slope_with_log_volume_eV": 3.32, "log_moment_slope_with_log_volume": 0.14, "hydrostatic_bulk_modulus_GPa": 57.8}, "structure": {"cell": {"a": 4.202, "b": 17.714, "c": 12.548}, "sites": [["La", "4a", 0, 0.1141, 0], ["La", "4a", 0, 0.1324, 0.3548], ["Mn", "4a", 0, 0.4574, 0.2689], ["Sn", "4a", 0, 0.1825, 0.6539], ["Se", "4a", 0, 0.004, 0.1898], ["Se", "4a", 0, 0.2873, 0.9947], ["Se", "4a", 0, 0.3226, 0.3332], ["Se", "4a", 0, 0.336, 0.6755], ["Se", "4a", 0, 0.4844, 0.9501]], "relaxed_in": "r²SCAN+rVV10", "starting_structure": "a calculated one from the Alexandria database"}, "ground_state": {"method": "r²SCAN+rVV10", "program": "dft", "energy_above_hull_meV_per_atom": 39, "band_gap_eV": 0.71, "band_gap_with_spin_orbit_eV": 0.7, "magnetic_order": "antiferromagnetic"}, "notes_on_the_results": {"notes": ["With 2% less and more volume (steps of 0.02 in ln V), and the shape and atoms relaxed, in the same magnetic order, the pressure changes by +1.21 and −1.10 GPa, which is a bulk modulus of 57.8 GPa. Each 1% of volume changes a by 0.26%, b by 0.36% and c by 0.39%.", "The r²SCAN+rVV10 gap changes by −76 meV when squeezed and by +79 meV when stretched, so dE/d ln V is 3.86 eV and dE/dP is −66.8 meV per GPa.", "The least direct gap changes by −66 meV when squeezed and by +67 meV when stretched, so its dE/d ln V is 3.32 eV and its dE/dP is −57.5 meV per GPa.", "The integral of the spin density's size, which is 0.54 μB per atom, changes by −0.28% when squeezed and by +0.27% when stretched, so d ln m/d ln V is 0.14."]}, "run_times": {"this_property": ["r²SCAN+rVV10 relaxation in a fixed cell, 9 runs (36 atoms, 48 k-points, spin-polarised): from 2.5 min (4 steps) to 4.9 min (6 steps) on 16 vCPUs (AMD EPYC), summing to 31 min.", "r²SCAN+rVV10 single point with band energies, 3 runs (36 atoms, 48 k-points, bands at 25 k-points, spin-polarised): 1.9 to 2.6 min each on 16 vCPUs (AMD EPYC), summing to 6.7 min.", "Together these used 10 vCPU-hours."]}}